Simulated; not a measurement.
{"formula": "MgIn2Te4", "space_group": "I-4", "property": "phonon spectrum", "method": {"name": "harmonic phonons by finite displacements in r²SCAN+rVV10", "program": "The DFT code for the forces and phonopy 4.13 for the interpolation, with our own scripts for the force constants and sums", "known_error": "In our tests of r²SCAN on insulators without moments, the highest optical frequency at Γ, without any longitudinal shift, was typically 1.3% from the measured one (91 crystals) and the entropy at 298 K 1.2% (62), with nine in ten within about 6 and 4%, but one soft polar mode was 30% too low."}, "notes": ["The force constants are from frozen waves at 4 distinct wavevectors, on a superlattice that is at least 12 Å across.", "The LO–TO splitting is from Born charges and ε∞ found by perturbation theory with r²SCAN.", "The optical frequencies at Γ are without the shift of the longitudinal modes.", "The sums over the modes are given whether or not the crystal survives to each temperature, and leave out anharmonicity and thermal expansion.", "An instability between the calculated wavevectors could be missed, as could a weak one to a uniform strain.", "The Debye temperature is that of a Debye spectrum with the same mean frequency, and can lie far from the usual one, which rests on the sound waves.", "The dispersion's lines are in the reciprocal axes of the conventional cell, and run from Γ up to the wave that doubles the primitive cell. A point with * is interpolated, which is least sure for the lowest branches, and can make a real mode imaginary. At ζ = 0 the longitudinal modes have their shift for that direction.", "Wavevectors q are in the reciprocal axes of the conventional cell.", "The values leave out spin–orbit coupling.", "The remaining notes are on the crystal's structure and ground state.", "The gap in r²SCAN+rVV10 is typically 20 to 30% too narrow, by our tests.", "With spin–orbit coupling a gap in r²SCAN+rVV10 is usually too narrow, so it needn't be nearer the real one than the gap without."], "structure": {"cell": {"a": 6.28, "c": 12.486}, "sites": [["Mg", "2a", 0, 0, 0], ["In", "2b", 0, 0, 0.5], ["In", "2c", 0, 0.5, 0.25], ["Te", "8g", 0.2273, 0.273, 0.6359]], "relaxed_in": "r²SCAN+rVV10", "starting_structure": "a calculated one from the Materials Project"}, "values": {"has_imaginary_modes": false, "highest_frequency_cm-1": 272, "optical_frequencies_at_gamma_cm-1": [50, 50, 65, 65, 65, 75, 95, 122, 133, 151, 162, 162, 169, 169, 175, 236, 236, 262], "highest_longitudinal_frequency_at_gamma_cm-1": 272, "frequencies_at_zone_boundary_cm-1": {"q = (1/2, 1/2, 0)": [26, 35, 35, 38, 46, 48, 62, 68, 80, 108, 124, 128, 153, 163, 167, 167, 172, 178, 237, 244, 263], "q = (1/2, 0, 1/2)": [32, 41, 46, 52, 55, 56, 63, 70, 75, 97, 113, 126, 149, 165, 168, 170, 173, 177, 240, 246, 254], "q = (0, 0, 1)": [38, 38, 44, 44, 49, 57, 57, 61, 63, 93, 121, 133, 161, 161, 161, 172, 172, 178, 241, 241, 270]}, "dispersion_cm-1": {"(ζ, 0, 0)": {"ζ = 0": [0, 0, 0, 50, 51, 65, 65, 66, 75, 95, 123, 133, 151, 162, 166, 169, 175, 177, 236, 250, 262], "ζ = 1/4*": [23, 27, 32, 51, 54, 57, 63, 69, 75, 94, 120, 130, 149, 163, 167, 171, 172, 177, 238, 249, 257], "ζ = 1/2*": [36, 38, 43, 48, 58, 59, 66, 68, 72, 97, 114, 125, 149, 165, 169, 170, 172, 177, 240, 247, 254], "ζ = 3/4*": [38, 39, 44, 50, 52, 57, 61, 64, 65, 96, 119, 127, 154, 163, 166, 173, 174, 176, 241, 244, 262], "ζ = 1": [38, 38, 44, 44, 49, 57, 57, 61, 63, 93, 121, 133, 161, 161, 161, 172, 172, 178, 241, 241, 270]}, "(ζ, ζ, 0)": {"ζ = 0": [0, 0, 0, 50, 51, 65, 65, 66, 75, 95, 123, 133, 151, 162, 166, 169, 175, 177, 236, 250, 262], "ζ = 1/8*": [13, 19, 27, 50, 55, 58, 62, 69, 76, 95, 121, 132, 150, 162, 166, 170, 173, 177, 237, 250, 259], "ζ = 1/4*": [24, 37, 42, 46, 50, 54, 59, 69, 76, 97, 120, 130, 150, 163, 167, 171, 173, 176, 238, 247, 258], "ζ = 3/8*": [28, 37, 39, 43, 47, 51, 55, 70, 78, 104, 123, 128, 151, 163, 167, 169, 172, 177, 239, 244, 261], "ζ = 1/2": [26, 35, 35, 38, 46, 48, 62, 68, 80, 108, 124, 128, 153, 163, 167, 167, 172, 178, 237, 244, 263]}, "(0, 0, ζ)": {"ζ = 0": [0, 0, 0, 50, 50, 65, 65, 66, 77, 95, 123, 133, 159, 162, 162, 169, 169, 181, 236, 236, 272], "ζ = 1/4*": [12, 12, 20, 50, 50, 64, 64, 64, 75, 96, 123, 132, 159, 162, 162, 169, 169, 181, 237, 237, 271], "ζ = 1/2*": [24, 24, 37, 48, 48, 59, 61, 61, 71, 96, 124, 131, 160, 161, 161, 171, 171, 180, 239, 239, 271], "ζ = 3/4*": [33, 33, 46, 46, 49, 55, 58, 58, 66, 95, 122, 132, 161, 161, 161, 172, 172, 179, 241, 241, 270], "ζ = 1": [38, 38, 44, 44, 49, 57, 57, 61, 63, 93, 121, 133, 161, 161, 161, 172, 172, 178, 241, 241, 270]}}, "density_of_states": {"bin_width_cm-1": 20, "percent_of_modes": [0, 10, 20, 12, 3, 5, 6, 5, 24, 0, 0, 4, 9, 2]}, "mean_frequency_cm-1": 122, "mean_frequency_by_element_cm-1": {"Mg": 225, "In": 116, "Te": 99}, "debye_temperature_of_the_mean_frequency_K": 233, "widest_gap_cm-1": 55, "branch_groups": [{"branches": 9, "range_cm-1": [0, 86], "kinetic_energy_percent": {"Te": 68, "In": 29}}, {"branches": 3, "range_cm-1": [93, 133], "kinetic_energy_percent": {"Te": 95}}, {"branches": 6, "range_cm-1": [148, 181], "kinetic_energy_percent": {"In": 54, "Te": 46}}, {"branches": 3, "range_cm-1": [236, 272], "kinetic_energy_percent": {"Mg": 88, "Te": 11}}], "zero_point_energy_meV_per_atom": 22.6, "vibrational_free_energy_meV_per_atom": {"50 K": 21, "100 K": 13, "200 K": -15, "298 K": -55, "600 K": -222, "1000 K": -503}, "vibrational_entropy_J_per_K_mol_atoms": {"50 K": 9.0, "100 K": 19.7, "200 K": 34.4, "298 K": 43.8, "600 K": 60.9, "1000 K": 73.6}, "isochoric_heat_capacity_J_per_K_mol_atoms": {"50 K": 11.9, "100 K": 18.9, "200 K": 23.0, "298 K": 24.0, "600 K": 24.7, "1000 K": 24.9}, "isochoric_specific_heat_at_298_K_J_per_g_K": 0.22, "mean_on_site_force_constant_N_per_m": {"Mg": 78, "In": 115, "Te": 95}, "rms_displacement_along_one_axis_at_298_K_Å": {"Mg": 0.139, "In": 0.132, "Te": 0.128}, "rms_displacement_along_one_axis_at_0_K_Å": {"Mg": 0.063, "In": 0.044, "Te": 0.043}, "rms_displacement_by_axis_at_298_K_Å": {"Mg": {"c": 0.143, "perpendicular to c": 0.138}, "In": {"c": 0.126, "perpendicular to c": 0.135}, "Te": {"c": 0.127, "perpendicular to c": 0.129}}}, "ground_state": {"method": "r²SCAN+rVV10", "program": "dft", "energy_above_hull_meV_per_atom": 0, "magnetic_order": "none"}, "notes_on_the_results": {"notes": ["The zone's boundary is listed only where a wave doubles the cell. The softest mode there has 61% of its kinetic energy on Te and 36% on In."]}, "run_times": {"this_property": ["r²SCAN+rVV10 single point (7 atoms, 128 k-points): 17 s on 4 vCPUs (AMD EPYC).", "r²SCAN+rVV10 single point, 50 runs: from 9 s (7 atoms, 128 k-points) to 24 s (14 atoms, 64 k-points) on 16 vCPUs (AMD EPYC), summing to 15 min.", "r²SCAN DFPT permittivity and Born charges with their ground state (7 atoms, 75 k-points, 7×7×7 k-mesh for the density and further k-points of its own for the field's response): 1.9 min on 4 vCPUs (AMD EPYC 9R45).", "phonopy, phonon spectrum and thermal properties from given force constants (7 atoms): 2 s on 4 vCPUs (AMD EPYC).", "phonopy, phonon density of states from given force constants (7 atoms): 1 s on 4 vCPUs (AMD EPYC).", "phonopy, phonon dispersion from given force constants (7 atoms): 1 s on 4 vCPUs (AMD EPYC).", "Together these used 4.1 vCPU-hours."]}}